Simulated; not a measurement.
{"formula": "Hf2Be2Tl", "space_group": "Cmmm", "property": "optical response and colour of a metal", "method": {"name": "r²SCAN", "program": "dft", "known_error": "In our tests on 21 metals, its reflectance near 633 nm missed the measured one by 4 percentage points in the median, but by 19 to 28 in copper, TiN and AuAl₂, and in an earlier test by 38 in VN."}, "notes": ["The spectrum is that of independent particles, without local fields or spin–orbit coupling. The free electrons' damping isn't calculated, but taken as 0.1 eV. The transitions between bands are smeared by 0.1 eV, and their lifetimes, which would smooth peaks and dips, are left out.", "A reflectance is a flat surface's at normal incidence, and the colour is that of its mirror reflection in daylight. They and ε are means over polarisations. The film is free-standing and has that mean ε, and the sunlight is AM1.5G. The sphere is far smaller than the wavelength, and a value for a range is a mean over photon energy. The dip is the lowest clear local minimum from 390 to 750 nm, and its place is only rough.", "The lowest plasmon is taken as the first energy at which ε₁ rises through zero with an ε₂ under 2, or under 5 if that zero is sharp. The strongest peak of energy loss can lie far higher. Over 8 eV ε₁ often grazes zero, so the plasmon can be many eV wide, and another zero could have counted. Its energy hasn't been tested against measurement."], "values": {"unscreened_plasma_energy_of_free_electrons_eV": 3.83, "least_unscreened_plasma_energy_over_polarisations_eV": 2.82, "polarisation_of_plasmon_and_onset": "along a", "lowest_plasmon_eV": 15.86, "interband_onset_eV": null, "reflectance_percent": {"450 nm": 49, "550 nm": 47, "633 nm": 49, "650 nm": 49}, "permittivity_at_633_nm": {"ε1": 3.9, "ε2": 18}, "dip_in_reflectance": {"wavelength_nm": 560, "reflectance_percent": 47}, "interband_ε2": {"0.5 eV": 34, "0.75 eV": 34, "1 eV": 27, "1.25 eV": 20, "1.5 eV": 21, "2 eV": 17, "3 eV": 17, "5 eV": 7.7}, "colour_CIELAB": {"L*": 74, "a*": 1, "b*": -2, "C*": 2}, "sunlight_absorbed_by_an_opaque_piece_percent": 46, "daylight_through_a_10_nm_film_percent": 26, "width_of_hyperbolic_range_eV": 0.0, "absorption_of_a_small_sphere_in_water_um2_per_um3": {"400 to 700 nm": 13, "700 to 1350 nm": 5.7}, "mean_interband_ε2_from_800_to_2500_nm": 27}, "structure": {"cell": {"a": 3.519, "b": 12.419, "c": 3.764}, "sites": [["Hf", "4i", 0, 0.1466, 0], ["Be", "4j", 0, 0.2953, 0.5], ["Tl", "2c", 0.5, 0, 0.5]], "relaxed_in": "r²SCAN", "starting_structure": "a calculated one from the Alexandria database"}, "ground_state": {"method": "r²SCAN", "program": "dft", "energy_above_hull_meV_per_atom": 0, "magnetic_order": "none"}, "notes_on_the_results": {"notes": ["The free electrons' plasma energy is 3.83 eV (4.7 along a, 2.8 along b and 3.7 along c). The plasmon is given for light polarised along a, where the crystal conducts best. That polarisation's ε₁ first rises through zero at 1.88 eV, but with an ε₂ of 15 that is too damped to count as a plasmon. The lowest zero that is sharp, or has little loss, is the plasmon at 15.86 eV.", "For light polarised along a, the ε₂ of the transitions between bands is already over 1 at 0.3 eV, the lowest energy that is looked at, so no onset is given. A clear window, in which it stays under 1 just above the plasmon, is looked for only where the plasmon lies under 5 eV.", "At 633 nm, depending on the polarisation, it reflects 47% along a, 53% along b and 46% along c, a contrast of 7 points.", "The absorption of a small sphere of it in water has no strong, clear peak between 0.5 and 5 eV, but rises to 60 μm² per μm³ by 5 eV. The sphere's plasmon needs ε₁ near −3.5 and a small ε₂.", "From 0.49 eV to 1.88 eV, ε₁ is negative for one polarisation and positive for another, and that is the widest of several such stretches. But to count as hyperbolic it has to be larger in size than ε₂ in both, and no such range is 0.05 eV wide. Within that stretch it comes nearest at 1.08 eV, where ε is −14 + 31i along a, 13 + 23i along b and −5.2 + 20i along c."]}, "run_times": {"this_property": ["r²SCAN single point with independent-particle optics (5 atoms, 720 k-points, 360-point k-mesh for the optics, 72 bands, k·p interpolation between the k-points): 49 s on 4 vCPUs (Intel Xeon)."]}}